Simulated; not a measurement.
{"formula": "Sr2CuO2Cl", "space_group": "R-3m", "property": "phonon spectrum", "method": {"name": "harmonic phonons by finite displacements in r²SCAN", "program": "The DFT code for the forces and phonopy 4.13 for the interpolation, with our own scripts for the force constants and sums", "known_error": "In our tests of r²SCAN on insulators without moments, the highest optical frequency at Γ, without any longitudinal shift, was typically 1.3% from the measured one (91 crystals) and the entropy at 298 K 1.2% (62), with nine in ten within about 6 and 4%, but one soft polar mode was 30% too low."}, "notes": ["The force constants are from frozen waves at 8 distinct wavevectors, on a superlattice that is at least 16 Å across.", "The LO–TO splitting is from Born charges and ε∞ found by perturbation theory with r²SCAN.", "The optical frequencies at Γ are without the shift of the longitudinal modes.", "The sums over the modes are given whether or not the crystal survives to each temperature, and leave out anharmonicity and thermal expansion.", "An instability between the calculated wavevectors could be missed, as could a weak one to a uniform strain.", "The Debye temperature is that of a Debye spectrum with the same mean frequency, and can lie far from the usual one, which rests on the sound waves.", "The dispersion's lines are in the reciprocal axes of the conventional cell, and run from Γ up to the wave that doubles the primitive cell. A point with * is interpolated, which is least sure for the lowest branches, and can make a real mode imaginary. At ζ = 0 the longitudinal modes have their shift for that direction.", "Wavevectors q are in the reciprocal axes of the conventional cell.", "The remaining notes are on the crystal's structure and ground state.", "r²SCAN puts Cu's and Ag's filled d levels too high, so such a compound's gap is typically 0.8 to 1.5 eV too narrow, and can close."], "values": {"has_imaginary_modes": false, "highest_frequency_cm-1": 694, "optical_frequencies_at_gamma_cm-1": [59, 59, 114, 114, 137, 137, 148, 164, 183, 324, 324, 356, 356, 623, 648], "highest_longitudinal_frequency_at_gamma_cm-1": 694, "frequencies_at_zone_boundary_cm-1": {"q = (0, 0, 3/2)": [34, 34, 41, 41, 70, 103, 118, 118, 136, 136, 213, 219, 324, 324, 357, 357, 623, 694], "q = (0, 1/2, 1)": [56, 67, 93, 94, 102, 120, 127, 140, 158, 161, 199, 206, 312, 346, 375, 395, 584, 626], "q = (1/2, 0, 1/2)": [68, 70, 85, 90, 115, 123, 128, 138, 153, 161, 193, 207, 312, 346, 371, 398, 583, 627]}, "dispersion_cm-1": {"(ζ, 0, 0)": {"ζ = 0": [0, 0, 0, 59, 59, 114, 118, 137, 148, 161, 164, 183, 324, 324, 356, 422, 623, 648], "ζ = 3/8*": [64, 71, 82, 86, 113, 123, 128, 138, 148, 162, 186, 195, 314, 348, 369, 404, 588, 630], "ζ = 3/4": [50, 51, 75, 78, 115, 118, 122, 138, 148, 156, 171, 175, 318, 352, 370, 399, 596, 645], "ζ = 9/8*": [41, 45, 50, 66, 72, 118, 118, 125, 136, 145, 191, 193, 323, 343, 355, 389, 610, 669], "ζ = 3/2": [56, 67, 93, 94, 102, 120, 127, 140, 158, 161, 199, 206, 312, 346, 375, 395, 584, 626]}, "(ζ, ζ, 0)": {"ζ = 0": [0, 0, 0, 59, 59, 114, 118, 137, 148, 161, 164, 183, 324, 324, 356, 422, 623, 648], "ζ = 1/6*": [52, 71, 79, 101, 106, 120, 122, 136, 141, 163, 173, 178, 320, 349, 364, 409, 595, 635], "ζ = 1/4": [70, 73, 98, 107, 116, 131, 135, 146, 147, 161, 184, 189, 321, 340, 376, 395, 583, 627], "ζ = 1/3*": [71, 72, 104, 111, 113, 143, 144, 149, 160, 162, 180, 191, 329, 329, 384, 384, 580, 624], "ζ = 1/2": [56, 67, 93, 94, 102, 120, 127, 140, 158, 161, 199, 206, 312, 346, 375, 395, 584, 626]}, "(0, 0, ζ)": {"ζ = 0": [0, 0, 0, 59, 59, 114, 114, 137, 137, 148, 181, 232, 324, 324, 356, 356, 623, 694], "ζ = 3/8*": [10, 10, 22, 57, 57, 115, 115, 137, 137, 141, 187, 231, 324, 324, 356, 356, 623, 694], "ζ = 3/4*": [19, 19, 43, 53, 53, 116, 116, 127, 137, 137, 197, 228, 324, 324, 356, 356, 623, 694], "ζ = 9/8*": [28, 28, 46, 46, 61, 112, 117, 117, 137, 137, 207, 223, 324, 324, 357, 357, 623, 694], "ζ = 3/2": [34, 34, 41, 41, 70, 103, 118, 118, 136, 136, 213, 219, 324, 324, 357, 357, 623, 694]}}, "density_of_states": {"bin_width_cm-1": 40, "percent_of_modes": [1, 14, 15, 22, 15, 1, 0, 4, 9, 8, 2, 0, 0, 0, 5, 5, 1, 0]}, "mean_frequency_cm-1": 229, "mean_frequency_by_element_cm-1": {"Sr": 132, "Cu": 170, "O": 400, "Cl": 141}, "debye_temperature_of_the_mean_frequency_K": 440, "widest_gap_cm-1": 158, "branch_groups": [{"branches": 12, "range_cm-1": [0, 232], "kinetic_energy_percent": {"Sr": 47, "Cl": 25, "Cu": 22}}, {"branches": 4, "range_cm-1": [312, 422], "kinetic_energy_percent": {"O": 90}}, {"branches": 2, "range_cm-1": [580, 694], "kinetic_energy_percent": {"O": 84, "Cu": 15}}], "zero_point_energy_meV_per_atom": 42.7, "vibrational_free_energy_meV_per_atom": {"50 K": 42, "100 K": 38, "200 K": 21, "298 K": -6, "600 K": -130, "1000 K": -352}, "vibrational_entropy_J_per_K_mol_atoms": {"50 K": 3.6, "100 K": 10.8, "200 K": 22.3, "298 K": 30.6, "600 K": 46.8, "1000 K": 59.2}, "isochoric_heat_capacity_J_per_K_mol_atoms": {"50 K": 7.0, "100 K": 13.7, "200 K": 19.4, "298 K": 21.8, "600 K": 24.0, "1000 K": 24.6}, "isochoric_specific_heat_at_298_K_J_per_g_K": 0.428, "mean_on_site_force_constant_N_per_m": {"Sr": 117, "Cu": 208, "O": 174, "Cl": 44}, "rms_displacement_along_one_axis_at_298_K_Å": {"Sr": 0.104, "Cu": 0.113, "O": 0.108, "Cl": 0.12}, "rms_displacement_along_one_axis_at_0_K_Å": {"Sr": 0.044, "Cu": 0.049, "O": 0.06, "Cl": 0.06}, "rms_displacement_by_axis_at_298_K_Å": {"Sr": {"c": 0.118, "perpendicular to c": 0.096}, "Cu": {"c": 0.098, "perpendicular to c": 0.12}, "O": {"c": 0.103, "perpendicular to c": 0.111}, "Cl": {"c": 0.109, "perpendicular to c": 0.126}}}, "structure": {"cell": {"a": 4.012, "c": 27.456}, "sites": [["Sr", "6c", 0, 0, 0.2441], ["Cu", "3a", 0, 0, 0], ["O", "6c", 0, 0, 0.0653], ["Cl", "3b", 0, 0, 0.5]], "relaxed_in": "r²SCAN", "starting_structure": "a measured one from the Crystallography Open Database"}, "ground_state": {"method": "r²SCAN", "program": "dft", "energy_above_hull_meV_per_atom": 0, "magnetic_order": "none"}, "notes_on_the_results": {"notes": ["The zone's boundary is listed only where a wave doubles the cell. The softest mode there has 71% of its kinetic energy on Sr, 17% on Cl and 13% on O, and moves the atoms mostly perpendicular to c.", "The remaining notes are on the crystal's structure and ground state.", "The crystal's relaxation began in space group P3_121 with 18 atoms in the primitive cell, and ended within 0.03 Å of the higher symmetry of space group R-3m."]}, "run_times": {"this_property": ["r²SCAN single point, 26 runs: from 5 s (6 atoms, 128 k-points) to 48 s (12 atoms, 64 k-points) on 4 vCPUs, summing to 7.2 min.", "r²SCAN single point, 22 runs (24 atoms, 32 k-points): 9 to 31 s each on 16 vCPUs, summing to 5.0 min.", "r²SCAN DFPT permittivity and Born charges with their ground state (6 atoms, 121 k-points, further k-points of its own for the field's response): 7 s on 4 vCPUs (AMD EPYC 9R45).", "phonopy, phonon spectrum and thermal properties from given force constants (6 atoms): 2 s on 4 vCPUs (AMD EPYC).", "phonopy, phonon density of states from given force constants (6 atoms): 3 s on 4 vCPUs (AMD EPYC).", "phonopy, phonon dispersion from given force constants (6 atoms): 2 s on 4 vCPUs (AMD EPYC).", "Together these used 1.8 vCPU-hours."]}}